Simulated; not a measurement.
{"formula": "Ni4Pd2Pt3", "space_group": "C2/m", "property": "relaxed structure and formation energy", "method": {"name": "r²SCAN", "program": "dft", "known_error": "On magnetic metals in our tests, it missed measured formation enthalpies by 0.08 eV per atom and volumes by 2% on average. Its competing phases and elements may have used any of our builds. Put on one zero, their energies agreed within 0.13 meV per atom in nine of ten, but about one magnetic run in fifty ended in another state."}, "notes": ["A learned potential took the relaxation's first steps, and DFT finished it. No distortion of lower symmetry was looked for, except any that an order of spins or orbitals brings, so the crystal may be unstable against one.", "The values with spin–orbit coupling rest on a further run, with no atom moved and the spins started along c. All the others leave it out.", "The hull is built from a list of measured and predicted phases of these elements, in the same method. Most of those were relaxed by a learned potential and then loosely by DFT, which in a few left the potential's cell as it was.", "In our tests the cohesive energies of 22 transition metals missed by 0.4 eV per atom on average, and a compound carries its elements' errors in proportion.", "The states at the Fermi level are averaged over about 0.1 eV.", "A label such as Ni1 counts that element's sites, in the structure's order.", "The formation energy is relative to ferromagnetic fcc Ni, fcc Pd (ferromagnetic in r²SCAN, unlike the real metal; the moments lower that metal by about 10 meV per Pd atom) and fcc Pt.", "Our list of phases has no other structure of this formula, so none was compared.", "r²SCAN can give a metal moments that are too large, or that the real one lacks, and can choose the wrong order."], "structure": {"cell": {"a": 11.199, "b": 3.747, "c": 6.027, "beta": 107.87}, "sites": [["Ni", "4i", 0.1105, 0, 0.6742], ["Ni", "4i", 0.3298, 0, 0.9948], ["Pd", "4i", 0.2294, 0, 0.3234], ["Pt", "2a", 0, 0, 0], ["Pt", "4i", 0.4497, 0, 0.6699]], "relaxed_in": "r²SCAN", "before_relaxation": {"source": "a calculated one from the Alexandria database", "space_group": "C2/m", "cell": {"a": 11.326, "b": 3.785, "c": 6.059, "beta": 108.05}, "sites": [["Ni", "4i", 0.1105, 0, 0.6727], ["Ni", "4i", 0.3294, 0, 0.9965], ["Pd", "4i", 0.2283, 0, 0.325], ["Pt", "2a", 0, 0, 0], ["Pt", "4i", 0.45, 0, 0.6699]]}}, "values": {"formation_energy_eV_per_atom": -0.037, "energy_above_hull_meV_per_atom": 59, "cohesive_energy_eV_per_atom": 4.91, "band_gap_eV": 0.0, "states_at_fermi_level_per_eV_per_atom": 1.12, "unenhanced_sommerfeld_coefficient_mJ_per_K2_per_mol_of_atoms": 2.63, "density_g_per_cm3": 14.25, "volume_Å3_per_atom": 13.37, "magnetic_order": "ferromagnetic", "kind_of_order_is_decided_in_this_method": true, "net_moment_μB_per_formula_unit": 5.25, "formation_energy_with_spin_orbit_eV_per_atom": -0.034, "band_gap_with_spin_orbit_eV": 0.0, "states_at_fermi_level_with_spin_orbit_per_eV_per_atom": 1.15, "dimensions_of_bonding": 3, "is_polar": false, "nearest_neighbours_Å": {"Ni–Pd": 2.56, "Ni–Pt": 2.59}, "neighbours": {"Ni1": "3 Pd (2 at 2.59 and 1 at 2.82 Å), 5 Pt (2 at 2.59, 1 at 2.62 and 2 at 2.72 Å) and 4 Ni (1 at 2.62, 2 at 2.67 and 1 at 2.71 Å) [cuboctahedron]", "Ni2": "3 Pd (1 at 2.56 and 2 at 2.62 Å), 5 Ni (2 at 2.60, 1 at 2.62 and 2 at 2.67 Å) and 4 Pt (3 at 2.67 and 1 at 2.69 Å) [cuboctahedron]", "Pd": "6 Ni at 2.56 to 2.82 Å, 4 Pt (1 at 2.70, 1 at 2.71 and 2 at 2.75 Å) and 2 Pd at 2.77 Å [cuboctahedron]", "Pt1": "6 Ni (2 at 2.62 and 4 at 2.67 Å), 4 Pt at 2.66 Å and 2 Pd at 2.71 Å [cuboctahedron]", "Pt2": "6 Ni at 2.59 to 2.72 Å, 3 Pt (1 at 2.62 and 2 at 2.66 Å) and 3 Pd (1 at 2.70 and 2 at 2.75 Å) [cuboctahedron]"}, "lowest_mixture_of_other_formulas": [{"formula": "NiPt", "space_group": "P4/mmm", "share_of_atoms": 0.63, "formation_energy_eV_per_atom": -0.132, "structure_is_from": "the Materials Project"}, {"formula": "NiPd3", "space_group": "P4/mmm", "share_of_atoms": 0.296, "formation_energy_eV_per_atom": -0.023, "structure_is_by_analogy": true}, {"formula": "Ni3Pt", "space_group": "Pm-3m", "share_of_atoms": 0.074, "formation_energy_eV_per_atom": -0.09, "structure_is_from": "the Materials Project"}], "energy_above_that_mixture_meV_per_atom": 59}, "run_times": {"relaxation_and_ground_state": ["The learned potential PET-OMat, first guess at the structure, which DFT may not use (9 atoms): 10 s on 4 vCPUs (AMD EPYC).", "r²SCAN single point, 2 runs (9 atoms): 15 s (80 k-points, spin-polarised) and 15 s (288 k-points, light settings) on 4 vCPUs (AMD EPYC).", "r²SCAN single point, 29 runs (spin-polarised): from 10 s (9 atoms, 288 k-points, light settings) to 47 s (18 atoms, 432 k-points) on 16 vCPUs (AMD EPYC), summing to 12 min.", "r²SCAN relaxation, 3 runs (spin-polarised): from 26 s (18 atoms, 180 k-points, 5 steps) to 92 s (18 atoms, 180 k-points, 6 steps) on 16 vCPUs (AMD EPYC), summing to 2.6 min.", "r²SCAN single point with band energies (9 atoms, 784 k-points, bands at 488 k-points, spin-polarised): 53 s on 16 vCPUs (AMD EPYC).", "r²SCAN single point with density of states (9 atoms, 240 k-points, 1,920-point k-mesh for the density of states, spin-polarised): 25 s on 16 vCPUs (AMD EPYC).", "r²SCAN+SOC single point with density of states (9 atoms, 240 k-points, 1,920-point k-mesh for the density of states): 1.7 min on 16 vCPUs (AMD EPYC).", "Together these used 4.8 vCPU-hours."]}}